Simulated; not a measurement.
{"formula": "CuGaS2", "space_group": "I-42d", "property": "a calculation that gave no result", "of": "the optical frequencies, with the atoms that move in each", "method": {"name": "lattice dynamics at Γ, starting from the crystal as relaxed in SCAN", "program": "VASP 6.6.1", "in_general": "The harmonic frequencies at the zone centre of the primitive cell are calculated in the ground state's own method and magnetic order, for a metal or an insulator. They leave out the longitudinal shift, anharmonicity and the rest of the zone, so they can't show that a crystal is stable. Against 15 or more crystals' measurements, r²SCAN's and HSE06's highest frequency was typically 2 or 3% off, more if soft. Our DFT code gives the force constants, or VASP the forces on displaced atoms, from which our own scripts take them. The scripts impose the crystal's symmetry and the acoustic sum rule, and find the modes."}, "notes": ["Its times may leave out other runs that it had begun."], "structure": {"cell": {"a": 5.306, "c": 10.508}, "sites": [["Cu", "4a", 0, 0, 0], ["Ga", "4b", 0, 0, 0.5], ["S", "8d", 0.2488, 0.25, 0.125]], "relaxed_in": "SCAN", "starting_structure": "a measured one from the Crystallography Open Database"}, "notes_on_the_results": {"notes": ["VASP's forces in the displaced cells contradict one another, since two force constants that have to be equal differ by 5.6 eV/Å²."]}, "run_times": {"this_calculation": ["VASP, SCAN forces in one displaced cell for Γ phonons, 7 runs (8 atoms, 147 k-points): 6.2 to 23 min each on 16 vCPUs (AMD EPYC), summing to 2.3 h."]}}